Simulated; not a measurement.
{"formula": "BaZn2(BO3)2", "space_group": "P2_12_12_1", "property": "effective masses", "method": {"name": "r²SCAN without spin–orbit coupling or phonons, as the bare bands' conductivity masses, averaged over each edge's carriers at 300 K", "program": "The DFT code and BoltzTraP2 26.3.1", "known_error": "We have no test on bands as narrow as its holes', whose masses depend strongly on the functional, and whose real carriers often hop as small polarons, while in our tests the electrons' masses of 12 semiconductors were 8% off HSE06's."}, "notes": ["A carrier's mass is the harmonic mean over directions.", "The distance to the next band is the least at one k-point, among the states within 0.1 eV of the edge.", "Coordinates of k are in the reciprocal axes of the conventional cell.", "The remaining notes are on the crystal's structure and ground state.", "The gap in r²SCAN is typically 20 to 30% too narrow, by our tests."], "values": {"electron_mass_mₑ": 0.48, "electron_masses_by_direction_mₑ": {"along b": 0.46, "along a": 0.48, "along c": 0.5}, "electron_density_of_states_mass_mₑ": 0.48, "effective_density_of_conduction_states_at_300_K_per_cm3": 8.3e+18, "conduction_bottom_at": "Γ", "distance_to_the_next_conduction_band_eV": 0.84, "hole_mass_mₑ": 18, "hole_masses_by_direction_mₑ": {"along a": 9.3, "along c": 27, "along b": 39}, "hole_density_of_states_mass_mₑ": 20, "effective_density_of_valence_states_at_300_K_per_cm3": 2.2e+21, "valence_top_at": "near k = (0.42, 0.06, 0.17)", "distance_to_the_next_valence_band_eV": 0.0}, "structure": {"cell": {"a": 4.922, "b": 9.307, "c": 12.131}, "sites": [["Ba", "4a", 0.0306, 0.1047, 0.271], ["Zn", "4a", 0.0473, 0.1302, 0.6052], ["Zn", "4a", 0.0497, 0.3417, 0.0314], ["B", "4a", 0.0303, 0.166, 0.8337], ["B", "4a", 0.0598, 0.4105, 0.5067], ["O", "4a", 0.0372, 0.8342, 0.9054], ["O", "4a", 0.0867, 0.9386, 0.0861], ["O", "4a", 0.0997, 0.5932, 0.748], ["O", "4a", 0.1219, 0.7495, 0.5926], ["O", "4a", 0.1692, 0.5394, 0.0128], ["O", "4a", 0.1922, 0.8335, 0.3425]], "relaxed_in": "r²SCAN", "starting_structure": "a measured one from the Crystallography Open Database"}, "ground_state": {"method": "r²SCAN", "program": "dft", "energy_above_hull_meV_per_atom": 5, "magnetic_order": "none"}, "run_times": {"this_property": ["r²SCAN single point with band energies, 6 runs (44 atoms, 16 k-points): from 20 s (bands at 14 k-points) to 2.8 min (bands at 320 k-points) on 16 vCPUs (AMD EPYC), summing to 8.8 min.", "r²SCAN single point with band energies (44 atoms, 16 k-points, bands at 1 k-point): 47 s on 4 vCPUs (Intel Xeon).", "BoltzTraP2, band interpolation and Boltzmann transport (44 atoms, 10 bands, 287 irreducible k-points): 9 s on 4 vCPUs (AMD EPYC).", "Together these used 2.4 vCPU-hours."]}}